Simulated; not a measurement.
{"material": "amorphous SiO₂/largely crystalline HfO₂ with an oxide layer of 50% La and 50% Na, at 10.9×10¹⁴ cations/cm²", "family": "thinner and thicker dipole layers between amorphous silica and largely crystalline hafnia", "design": {"dopant": "Na", "codopant": "La", "share": 50, "cations": 12}, "added_cations_1e14_per_cm2": {"La": 5.44, "Na": 5.44}, "method": "Learned potentials made this structure. NEP89 quenched the two films, and PET-MAD relaxed them, and then, with every mass set to 25 u, melted the middle of the stack at 5000 K, held it at 3200 K for 4.5 ps, cooled it to 1400 K in 9 ps and then to 100 K, and relaxed it. r²SCAN at 500 eV (PAW, Γ point, dipole correction) then relaxed it for up to 12 steps, towards 0.12 eV/Å. Atoms tagged 0 stayed where the potentials put them, and those tagged 2 moved as one body. The undoped stacks' and crystalline oxides' values were calculated beforehand in the DFT code, with the same PAW files. A threshold shift is the vacuum step of a blank, which is the same stack with a layer of HfO₂, less this stack's. The blank's layer has as many cations as this one. What HSE06 adds to the blank is taken from a blank with eight. No cell was tested for whether bonds still join the silica to the hafnia.", "check_against_measurements": "At this dose the method failed its check. With La, Al and Y, mean shifts from the blank were 0.37 V off, where predicting no shift gives 0.29, though the three came out in the measured order. From the stack with no layer, which wasn't the check's zero, they were 0.20 V off. The measured values were interpolated or scaled from other doses, and the other elements and quantities are unchecked at this one. Measured with La alone, in other stacks: −55 mV for each 10¹⁴/cm² (Suarez-Segovia et al., IEEE Electron Device Letters), and −0.35 V from a cap of unknown dose (Sato et al., VLSI Symposium 2008). No measured shift was compared for Na.", "limits": "There is no silicon channel, gate metal or fixed charge, and the layer was put at the interface by hand. The potentials have no explicit long-range electrostatics. PET-MAD's energies favour large dipoles more than r²SCAN's do, so it probably exaggerates differences between layers. The slab's free faces can set its gap. The melt's height is fixed by an assumed volume for each oxide, which the added thickness mostly repeats.", "note": "This is one small glass. Its step scatters from glass to glass by 0.6 to 1.2 V, depending on the layer, so only the mean of many is a prediction. A state's shares are as the DFT code divides it among the atoms, and another division would give other shares.", "zero_of_the_shifts": "The blank only adds HfO₂ to HfO₂, which should shift nothing, yet its vacuum step lies 0.41 ± 0.05 V from that of the stack with no layer, for an unknown cause. So the zero of these shifts is unsure by about that much, and those from the blank were mostly more negative than the measured ones.", "threshold_shift_of_all_cells_V": {"mean": -1.613, "standard_error": 0.081, "cells": 126, "mean_from_the_stack_with_no_layer": -1.198}, "r2SCAN": {"vacuum_step_hafnia_less_silica_eV": 0.131, "slab_gap_eV": 3.783, "highest_filled_state_shares": {"O": 0.95, "Si": 0.0, "Hf": 0.05, "La": 0.0, "Na": 0.0}, "lowest_empty_state_shares": {"O": 0.55, "Si": 0.12, "Hf": 0.02, "La": 0.08, "Na": 0.24}, "threshold_shift_V": -1.584, "largest_force_left_eV_per_angstrom": 0.094, "dopants": {"La": {"effective_coordination_number": 4.98, "oxygen_bond_angstrom": 2.399, "share_of_its_oxygens_on_Si": 0.36, "share_of_its_oxygens_on_Hf": 0.6}, "Na": {"effective_coordination_number": 4.01, "oxygen_bond_angstrom": 2.345, "share_of_its_oxygens_on_Si": 0.55, "share_of_its_oxygens_on_Hf": 0.41}}, "Si_O_Si_bridges": 43, "oxygens_on_one_Si": 10, "O_O_bonds": 0}, "structure_from_the_learned_potentials": {"cell_angstrom": [10.5, 10.5, 30.0], "elements": "O Si O Si O O Si Si O Si O Si O O O O Si O O O O Si Si O O O Si O O O O O Si O O O O Si O O O O Si O O Si Si Si O O O Si O O Si O O O O O O Si Si O O O O O Si Si Si Si O O O O O Hf O Hf O Hf O O O O Hf O O O Hf O O O Hf Hf O O O O O Hf O O O Hf O O O O O Hf Hf Hf Hf Hf Hf O O Hf O O O O Hf Hf O Hf O O Hf O Hf O O O O Hf Hf Hf O O O O O La O Na La La O Na O Na O O O Na O La O O La O Na La O Na", "tags": "110001111000001110101000011001101010100010010100000011001001111111111100121211121111221212211211111221221222122112122122212212122222111122121211111111111111111111111111", "positions_angstrom": [[3.705, 8.066, 13.934], [7.041, 2.531, 11.365], [5.775, 4.204, 5.591], [0.482, 7.724, 6.234], [7.397, 4.171, 7.601], [2.675, 3.439, 9.934], [5.704, 10.464, 10.812], [5.845, 10.322, 15.912], [6.65, 3.668, 12.379], [7.151, 4.893, 6.154], [1.87, 5.605, 8.469], [2.647, 4.184, 8.48], [4.549, 8.046, 6.492], [10.038, 4.964, 7.466], [7.031, 2.743, 9.72], [6.135, 6.645, 11.205], [5.047, 6.559, 9.973], [0.224, 9.252, 5.69], [7.885, 8.075, 10.176], [6.677, 8.81, 7.605], [5.907, 1.334, 11.617], [1.114, 0.074, 6.142], [10.056, 5.0, 5.834], [2.691, 8.866, 8.395], [0.391, 0.531, 7.51], [1.898, 5.403, 11.447], [3.168, 4.395, 11.149], [0.072, 7.45, 7.81], [1.223, 1.496, 5.361], [10.277, 5.957, 10.045], [0.668, 1.133, 12.011], [8.544, 4.627, 5.33], [3.2, 9.126, 9.899], [0.797, 4.043, 5.354], [3.662, 3.871, 12.541], [3.434, 2.932, 5.645], [6.778, 10.352, 9.606], [5.918, 7.465, 7.123], [4.088, 4.281, 7.744], [10.306, 6.548, 5.352], [5.396, 1.174, 16.746], [8.363, 1.619, 7.696], [0.286, 5.98, 8.49], [0.02, 3.472, 10.919], [2.669, 10.062, 6.196], [7.044, 7.941, 11.635], [9.507, 0.617, 8.318], [7.537, 9.067, 8.95], [5.611, 6.534, 8.415], [2.092, 7.518, 6.182], [8.942, 9.605, 8.423], [4.738, 3.371, 6.548], [8.548, 1.933, 11.766], [9.95, 1.114, 9.771], [7.131, 2.637, 8.085], [1.788, 3.089, 7.608], [7.969, 7.698, 12.883], [5.706, 2.26, 7.318], [6.842, 6.506, 6.186], [5.271, 8.961, 16.602], [4.004, 7.769, 10.266], [10.044, 1.936, 11.145], [3.601, 9.643, 14.175], [4.301, 5.208, 10.32], [1.045, 5.934, 18.416], [0.478, 9.137, 12.857], [1.852, 9.455, 10.75], [4.223, 10.35, 10.163], [1.458, 10.212, 12.195], [0.3, 5.014, 11.354], [1.808, 2.898, 5.97], [3.081, 8.616, 6.83], [8.918, 6.262, 18.948], [1.946, 8.94, 24.666], [3.721, 5.321, 18.714], [5.446, 8.938, 24.662], [6.004, 7.174, 19.68], [0.088, 6.015, 20.393], [8.648, 2.516, 19.971], [3.697, 2.54, 24.228], [8.95, 8.666, 17.226], [3.663, 1.334, 20.428], [9.006, 0.236, 21.079], [6.992, 4.343, 18.478], [3.699, 4.01, 22.837], [7.198, 4.009, 22.846], [7.14, 5.581, 20.059], [1.955, 6.497, 24.611], [3.284, 8.085, 19.804], [0.196, 4.013, 22.85], [7.196, 2.536, 24.233], [0.224, 7.992, 20.15], [5.398, 0.028, 21.003], [8.946, 6.496, 24.618], [3.915, 6.277, 20.408], [0.018, 1.72, 20.508], [3.279, 0.112, 18.877], [2.608, 5.675, 15.078], [2.053, 5.396, 20.888], [1.95, 3.689, 24.658], [7.2, 1.284, 22.647], [5.369, 2.991, 17.699], [3.704, 6.538, 22.652], [0.189, 1.287, 22.652], [5.488, 3.906, 15.932], [5.449, 5.127, 23.134], [0.194, 9.258, 22.852], [7.199, 6.536, 22.656], [9.366, 5.222, 16.58], [3.695, 9.258, 22.846], [8.944, 3.687, 24.666], [9.251, 3.86, 18.093], [2.041, 4.095, 18.826], [3.698, 7.789, 24.239], [1.639, 9.234, 19.509], [0.196, 7.792, 24.246], [8.946, 5.128, 23.142], [1.86, 0.115, 21.038], [5.448, 1.244, 24.598], [7.196, 7.788, 24.242], [3.695, 1.283, 22.646], [0.128, 0.545, 18.836], [7.198, 9.256, 22.848], [5.448, 6.494, 24.612], [8.886, 0.304, 17.363], [0.195, 2.54, 24.236], [7.41, 10.475, 18.922], [5.447, 10.372, 23.129], [0.198, 6.539, 22.66], [8.944, 8.939, 24.67], [1.945, 10.375, 23.135], [5.444, 3.686, 24.659], [10.165, 7.093, 17.381], [0.765, 3.353, 17.316], [8.846, 5.271, 21.131], [3.416, 2.815, 17.941], [1.944, 1.248, 24.603], [8.945, 10.376, 23.136], [7.224, 1.231, 20.498], [1.949, 5.129, 23.136], [8.521, 2.268, 17.231], [8.942, 1.245, 24.609], [0.102, 3.888, 19.718], [5.435, 5.043, 21.031], [5.03, 10.48, 14.444], [4.574, 2.611, 14.215], [10.217, 5.361, 12.782], [8.621, 8.732, 20.015], [0.913, 4.34, 15.092], [1.879, 1.087, 16.79], [10.251, 0.291, 15.908], [7.033, 5.513, 16.496], [2.885, 10.482, 12.94], [1.477, 7.085, 13.333], [7.453, 10.35, 15.754], [5.473, 2.195, 19.702], [1.308, 8.595, 17.645], [10.217, 8.366, 10.485], [2.71, 9.796, 15.507], [5.334, 9.248, 18.942], [6.048, 9.215, 11.789], [0.302, 7.282, 15.467], [9.412, 9.006, 14.665], [2.456, 2.506, 15.038], [7.984, 5.351, 12.768], [2.905, 7.508, 16.332], [2.079, 2.562, 20.275], [4.324, 5.994, 13.446]]}, "structure_after_r2SCAN": {"cell_angstrom": [10.5, 10.5, 30.0], "elements": "O Si O Si O O Si Si O Si O Si O O O O Si O O O O Si Si O O O Si O O O O O Si O O O O Si O O O O Si O O Si Si Si O O O Si O O Si O O O O O O Si Si O O O O O Si Si Si Si O O O O O Hf O Hf O Hf O O O O Hf O O O Hf O O O Hf Hf O O O O O Hf O O O Hf O O O O O Hf Hf Hf Hf Hf Hf O O Hf O O O O Hf Hf O Hf O O Hf O Hf O O O O Hf Hf Hf O O O O O La O Na La La O Na O Na O O O Na O La O O La O Na La O Na", "tags": "110001111000001110101000011001101010100010010100000011001001111111111100121211121111221212211211111221221222122112122122212212122222111122121211111111111111111111111111", "positions_angstrom": [[3.569, 7.871, 13.766], [7.021, 2.534, 11.356], [5.775, 4.204, 5.591], [0.482, 7.724, 6.234], [7.397, 4.171, 7.601], [2.656, 3.399, 9.907], [5.697, 10.452, 10.806], [5.685, 10.146, 15.755], [6.634, 3.709, 12.309], [7.151, 4.893, 6.154], [1.87, 5.605, 8.469], [2.647, 4.184, 8.48], [4.549, 8.046, 6.492], [10.038, 4.964, 7.466], [7.027, 2.728, 9.706], [6.09, 6.604, 11.157], [4.993, 6.553, 9.954], [0.224, 9.252, 5.69], [7.866, 8.054, 10.158], [6.677, 8.81, 7.605], [5.904, 1.322, 11.61], [1.114, 0.074, 6.142], [10.056, 5.0, 5.834], [2.691, 8.866, 8.395], [0.391, 0.531, 7.51], [1.838, 5.339, 11.427], [3.129, 4.363, 11.123], [0.072, 7.45, 7.81], [1.223, 1.496, 5.361], [10.248, 5.94, 10.026], [0.624, 1.112, 12.004], [8.544, 4.627, 5.33], [3.179, 9.142, 9.898], [0.797, 4.043, 5.354], [3.658, 3.81, 12.48], [3.434, 2.932, 5.645], [6.771, 10.349, 9.597], [5.918, 7.465, 7.123], [4.088, 4.281, 7.744], [10.306, 6.548, 5.352], [5.196, 1.019, 16.535], [8.363, 1.619, 7.696], [0.286, 5.98, 8.49], [-0.012, 3.43, 10.841], [2.669, 10.062, 6.196], [6.995, 7.883, 11.592], [9.507, 0.617, 8.318], [7.537, 9.067, 8.95], [5.611, 6.534, 8.415], [2.092, 7.518, 6.182], [8.942, 9.605, 8.423], [4.738, 3.371, 6.548], [8.52, 1.915, 11.765], [9.932, 1.078, 9.773], [7.131, 2.637, 8.085], [1.788, 3.089, 7.608], [7.901, 7.606, 12.842], [5.706, 2.26, 7.318], [6.842, 6.506, 6.186], [5.126, 8.77, 16.426], [3.981, 7.782, 10.253], [10.007, 1.911, 11.134], [3.471, 9.431, 14.064], [4.203, 5.22, 10.258], [0.789, 5.676, 18.191], [0.355, 9.061, 12.715], [1.79, 9.469, 10.668], [4.209, 10.358, 10.165], [1.361, 10.155, 12.13], [0.246, 4.96, 11.312], [1.808, 2.898, 5.97], [3.081, 8.616, 6.83], [8.638, 6.047, 18.756], [1.664, 8.636, 24.432], [3.48, 5.043, 18.496], [5.164, 8.634, 24.428], [5.694, 6.923, 19.505], [-0.187, 5.754, 20.193], [8.382, 2.244, 19.755], [3.415, 2.236, 23.994], [8.74, 8.458, 17.017], [3.386, 1.085, 20.205], [8.726, -0.052, 20.845], [6.726, 4.114, 18.313], [3.417, 3.706, 22.604], [6.917, 3.705, 22.612], [6.87, 5.358, 19.897], [1.673, 6.193, 24.377], [2.999, 7.793, 19.492], [-0.086, 3.709, 22.616], [6.914, 2.232, 23.999], [-0.039, 7.727, 19.912], [5.118, -0.233, 20.772], [8.664, 6.192, 24.384], [3.658, 6.017, 20.182], [-0.258, 1.463, 20.308], [3.008, -0.142, 18.656], [2.442, 5.513, 15.001], [1.791, 5.12, 20.646], [1.668, 3.385, 24.424], [6.918, 0.98, 22.413], [5.11, 2.812, 17.566], [3.423, 6.234, 22.418], [-0.093, 0.983, 22.418], [5.196, 3.766, 15.817], [5.167, 4.823, 22.9], [-0.088, 8.954, 22.619], [6.917, 6.232, 22.422], [9.068, 4.996, 16.389], [3.413, 8.954, 22.612], [8.662, 3.383, 24.432], [8.974, 3.618, 17.9], [1.77, 3.839, 18.647], [3.416, 7.485, 24.005], [1.373, 8.974, 19.293], [-0.086, 7.488, 24.012], [8.664, 4.824, 22.908], [1.599, -0.168, 20.816], [5.166, 0.94, 24.364], [6.915, 7.484, 24.008], [3.413, 0.979, 22.413], [-0.132, 0.305, 18.623], [6.917, 8.952, 22.614], [5.166, 6.19, 24.378], [8.656, 0.112, 17.203], [-0.087, 2.236, 24.002], [7.134, 10.234, 18.692], [5.166, 10.068, 22.895], [-0.083, 6.235, 22.427], [8.662, 8.635, 24.436], [1.663, 10.071, 22.901], [5.162, 3.382, 24.425], [9.91, 6.854, 17.203], [0.493, 3.11, 17.134], [8.58, 4.981, 20.907], [3.157, 2.537, 17.814], [1.663, 0.944, 24.369], [8.663, 10.072, 22.902], [6.956, 0.966, 20.287], [1.668, 4.825, 22.902], [8.228, 2.051, 17.031], [8.661, 0.941, 24.375], [-0.178, 3.648, 19.517], [5.158, 4.757, 20.803], [4.889, 10.28, 14.289], [4.354, 2.39, 14.159], [10.134, 5.265, 12.731], [8.368, 8.484, 19.722], [0.694, 4.215, 14.977], [1.641, 0.878, 16.622], [10.031, 0.137, 15.752], [6.761, 5.35, 16.381], [2.784, 10.362, 12.879], [1.405, 6.977, 13.282], [7.284, 10.173, 15.568], [5.215, 1.952, 19.521], [1.035, 8.374, 17.427], [10.182, 8.342, 10.484], [2.561, 9.58, 15.383], [5.059, 9.001, 18.756], [6.038, 9.182, 11.754], [0.079, 7.008, 15.301], [9.274, 8.824, 14.549], [2.235, 2.35, 14.882], [7.944, 5.31, 12.92], [2.713, 7.296, 16.282], [1.778, 2.289, 20.087], [4.269, 5.77, 13.564]]}, "run_times": ["melt and quench of 2 cells with the learned potential PET-MAD, 64 runs (168 atoms): 3,001 to 10,819 s each on 4 vCPUs (AMD EPYC, Intel Xeon).", "r²SCAN relaxation, 126 runs (168 atoms): 140 to 1,086 s each on 16 vCPUs (AMD EPYC, Intel Xeon).", "HSE06 single point, 4 runs (168 atoms): 629 to 934 s each on 16 vCPUs (AMD EPYC, Intel Xeon)."]}